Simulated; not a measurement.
{"formula": "SrAg2Sb2", "space_group": "I4/mmm", "property": "Bader charges", "method": {"name": "r²SCAN+rVV10, with Bader's analysis of the density", "program": "our DFT code", "known_error": "In our tests on over 100 crystals, our DFT code's and VASP's mean charges of an element differed by 0.01 e in the median, and by about 0.3 e at most, in perchlorates, where our DFT code's match a calculation with all the electrons."}, "notes": ["A Bader charge is not an oxidation state: in a salt it's usually smaller, and in an alloy it also counts how the atoms share the space.", "Our own script averages the atoms' charges, and gives any maximum of the density on a bond between two like atoms of a non-metal or metalloid to those atoms.", "Electrons between the atoms, as in an electride, count as an atom's unless the density has a maximum there.", "The values leave out spin–orbit coupling."], "caution": "The crystal's structure or ground state is in some doubt; see the notes after the results.", "structure": {"cell": {"a": 4.592, "c": 12.363}, "sites": [["Sr", "2a", 0, 0, 0], ["Ag", "4d", 0, 0.5, 0.25], ["Sb", "4e", 0, 0, 0.3816]], "relaxed_in": "r²SCAN+rVV10", "starting_structure": "a calculated one from the Open Quantum Materials Database"}, "values": {"mean_charges_e": {"Sr": 1.45, "Ag": -0.15, "Sb": -0.58}, "mean_basin_volumes_Å3": {"Sr": 21.0, "Ag": 22.4, "Sb": 32.3}}, "ground_state": {"method": "r²SCAN+rVV10", "program": "our DFT code", "energy_above_hull_meV_per_atom": 66, "magnetic_order": "none"}, "notes_on_the_results": {"notes": ["The remaining notes are on the crystal's structure and ground state.", "Another structure of this formula, one built by analogy with a form of SrCu₂Sb₂, in space group P4/nmm, lies 33 meV per atom below the crystal."]}, "run_times": {"this_property": ["Our DFT code, r²SCAN+rVV10 single point with Bader charges (5 atoms, 800 k-points): 16 s on 4 vCPUs (Intel Xeon)."]}}